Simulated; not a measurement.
{"film": "amorphous In–Zn oxide (In:Zn = 1:1)", "defect": "one F in place of an O", "series": "F atoms in place of O in amorphous In–Zn oxide (In:Zn = 1:1), from site to site", "method": "Plane-wave PAW DFT in our DFT code, at the one k-point (¼, ¼, ¼) and at the film's own fixed lattice. r²SCAN found the structures, with the middle of a smooth cutoff at 330 eV in the searches and then at 540 eV. HSE06, DD-PBE0 and HISS are single points at those structures, at 510 eV. DD-PBE0 has 1/ε∞ = 0.248 of exact exchange, by the film's calculated ε∞, and HISS is a double range-separated hybrid. An even number of electrons was relaxed without spin, and then tested for a lower magnetic state in r²SCAN, but not in the hybrids. \"HSE06, relaxed\" is no single point, but has each structure converged again in HSE06. At each charge DFT relaxed starting structures about the site. Where a first round of those gave a form of the wanted sort, with an even number of electrons, a learned potential proposed more. The lowest form of that sort was taken, which needn't be the lowest in the cell. Where hops were searched, it then settled, step by step, into any lower minimum that it reaches with its charge kept, either over less than 0.2 eV or, if that minimum is no hop away, by a way no higher than its lowest hop. The film wasn't annealed about it. At +1 it's the ion F⁻ at the chosen O's site, or within 2.5 Å of it. At −1, r²SCAN searched for a form that traps two further electrons on metals, of which one lies within 4.2 Å of that site or of the ion. Where there is none, or the level (+1/−1) lies over the conduction edge, it's a shallow donor as far as this search shows, and any such trap is at most metastable. Its starts had the ion at or beside its site, so that form and level are for an ion that has had no time to diffuse away. Parting into a neutral vacancy and a distant ion is often lower, and is estimated apart, where both were calculated. That adds the vacancy's formation energy to that of the added ion that is its cell's lowest in r²SCAN, with no interaction or barrier. Charge 0 wasn't searched, since all three traps of one electron that we tested gave it to the band in a larger cell. A formation energy has the Fermi level at the same method's conduction edge, counts F from ½F₂ and O from ½O₂ at rest, and has Kumagai and Oba's correction for a charge's images. A level (q/q′) is the Fermi level at which those charges' lowest forms tie. Unless they say otherwise, levels are counted from the same method's conduction edge in the perfect cell, with its atoms at rest, so a positive one is in the band. The valence edge is that cell's highest filled level, and a level under it means that the holes would rather be in the band. Two charges' forms may lie at different places, and what is calculated from both then includes the energy of that move. The edges are from a 2×2×2 mesh through Γ. Electrons that spread over more than a quarter of the atoms are the band's, and give no value. Atoms' charges and spins, lengths and harmonic wavenumbers are r²SCAN's, the last with all but the defect's own atoms held. A free energy adds the ideal gases, those atoms' modes and an O₂'s spin states, less the chosen O's three modes for each O of the film that those atoms include or replace, and no other change in the film's vibrations or edges. To see whether the glass itself had relaxed, each of r²SCAN's forms was undone and relaxed, which can miss a gain. A form one hop away wasn't, and may include one. It's the end of a hop that was recorded, and others may end lower. In, Ga and Zn count as bonded to O, F or N within 2.65, 2.35 and 2.5 Å, and to Cl within 0.35 more. Two anions are bonded within 2.1 Å, or 2.3 with Cl. A metal's count of O leaves out an added O₂. Its bond to O is broken or made if it passes that length by 0.15 Å on both sides. Coordinates are in Å from the middle of the defect's anions, or from the O that has most of a lone hole, as are a form's distances to the chosen site and to other forms. The film's change leaves out any atom that is added or taken out, with its bonds.", "film's_making": "The film is modelled by 7 cubic, periodic and stoichiometric cells of 162 atoms, with no surface and no hydrogen of their own. A learned potential cooled each from a melt, at 10 K/ps from 1,900 to 700 K, at no pressure. 5 more of this film's cells were dropped for beginning to crystallise. r²SCAN relaxed the cells to zero pressure, though a cube keeps a shear stress of about 1 GPa, and aged them: it put a vacancy (neutral, and +2) or a proton at each O, or a hydride beside each metal atom, relaxed, undid that and relaxed again, and kept any form that was over 0.04 eV lower with no O–O or metal–metal bond. A wider search can still find lower ones. A sputtered or ALD film isn't made so, and its structure may differ.", "known_errors": "At 30 sites of ten such defects in three compositions, r²SCAN's search was repeated with up to twice the starts and other random shakes. Of their 55 forms, 51 kept their energy within 0.05 eV. The other four differed by 0.3 to 0.5 eV (20 to 35% of r²SCAN's mean gap), two each way, so a search can miss a lower form. The two that fell were among the five traps beside F or Cl, so the level (+1/−1) may well be too high, there by 0.15 eV. In cells four times as large, relaxed again in r²SCAN at the lower cutoff and with no new search, 55 formation energies moved by 0.13 eV, and 39 levels by 0.12 (root mean squares; both about 9% of that gap). Those of charged added O, of two holes and of two trapped electrons moved by up to 0.5. At the same structures, 16 r²SCAN levels differed in VASP by 0.04 eV, and 47 formation energies by 0.08 (root mean squares; 3 and 6% of that gap). From each method's conduction edge, 27 two-electron levels of added O, and of N, F or Cl in an O's place, lay on average 0.60 eV higher in r²SCAN than in the RPA with G₀W₀'s edge, and 0.42 higher in HSE06 (20 and 14% of G₀W₀'s gap). DD-PBE0's and HISS's differed from the RPA's by 2 and 4% of it (root mean squares).", "lab_check": "No energy or level of this defect in an amorphous film was compared with a measurement, so those and their trends with composition are unchecked. In crystals, the enthalpies of making ZnF₂ and GaF₃ from their metals' oxides and F₂, with O₂ given off, were compared with measured ones, at 298 K and with r²SCAN's harmonic modes. HSE06's were 2.5% off (0.05 eV for each F; a root mean square), within our bar of 0.2 eV, r²SCAN's and DD-PBE0's 3%, and HISS's 6%. In crystalline In₂O₃ and ZnO, r²SCAN's search found no form that traps further electrons. That agrees with measured films of In₂O₃ and (Mg,Zn)O, in which F is a shallow donor, though most of their F gives no carrier. HSE06's gap of amorphous InGaZnO₄ is 21% under measured ones, and DD-PBE0's and HISS's are 8 to 9% over.", "cell": {"atoms": "In36 Zn36 O90", "side_Å": 12.79, "film's_density_g/cm³": 6.32}, "site": "cell 5, site 97 (In2Zn2), an O that was chosen at random, apart from its cell's others", "that_O_in_the_perfect_film": {"its_metals_(and_how_many_O_each_has)": "Zn at 1.96 Å (4 O), In at 2.09 Å (4 O), In at 2.14 Å (6 O), Zn at 2.22 Å (5 O)", "Bader_charge_e": -1.29, "electron's_potential_energy_over_the_mean_at_O_eV": 0.11, "atoms_within_3.5_Å_of_it_xyz": "O 0.00 0.00 0.00; Zn -1.07 0.03 -1.63; In 1.11 -1.61 0.75; In -0.55 1.57 1.35; Zn 1.27 1.33 -1.24; O 1.33 2.44 0.34; O -1.83 2.24 -0.19; O 2.37 -0.14 -1.74; O -2.24 0.29 1.90; O 2.67 -0.36 1.24; O -2.22 -2.02 -0.06; O -0.19 1.66 -2.58; O 1.11 -2.80 -0.95; O -0.53 -1.47 -2.84; O 0.84 1.24 3.05"}, "cell's_gap_eV": {"r²SCAN": 0.99, "HSE06": 2.07, "DD-PBE0": 2.74, "HISS": 2.95, "HSE06, relaxed": 2.12}, "calculated_static_permittivity_in_the_correction": 14.6, "charges": [{"charge": "+1", "starting_structures": "26", "it_is": "a fluoride ion", "its_anions": [{"atom": "F", "its_metals_(and_how_many_O_each_has)": "Zn at 2.07 Å (3 O), In at 2.21 Å (5 O), In at 2.65 Å (4 O)", "Bader_charge_e": -0.8}], "from_the_chosen_site_Å": 0.2, "film's_change": {"furthest_move": "In by 0.73 Å", "move_over_0.5_Å": "1 In and 1 O", "bonds_broken": "1 Zn–O", "bonds_made": "1 In–O"}, "atoms_within_3.5_Å_xyz": "F 0.00 0.00 0.00; Zn -1.03 0.29 -1.77; In -0.54 1.73 1.27; In 1.57 -1.86 1.05; Zn 1.44 1.72 -1.51; O 1.27 2.55 0.22; O -2.17 0.44 1.82; O -1.79 2.23 -0.38; O -2.22 -1.85 -0.15; O 2.69 -0.16 1.10; O 1.20 -2.60 -0.92; O 2.38 0.10 -1.88; O -0.49 -1.29 -2.87; O -0.15 1.83 -2.69; O 0.86 1.44 2.92; In -2.03 -1.81 2.03; O 0.00 -2.93 1.83", "its_own_atoms'_wavenumbers_cm⁻¹": [316, 251, 193], "formation_energy_eV": {"r²SCAN": -1.83, "HSE06": -1.6, "DD-PBE0": -1.3, "HISS": -1.21, "HSE06, relaxed": -1.55}, "of_which_the_images'_correction_in_r²SCAN_eV": 0.07, "to_add_for_a_free_energy_eV": {"against": "1 bar of F₂ and 0.2 bar of O₂", "100 °C": -0.08}}, {"charge": "−1", "starting_structures": "44, of which 33 shared their charge with a band, or had no bond to hold it", "it_is": "a fluoride ion, with two electrons trapped near it", "its_anions": [{"atom": "F", "its_metals_(and_how_many_O_each_has)": "Zn at 2.00 Å (4 O), In at 2.19 Å (5 O), Zn at 2.43 Å (4 O)", "Bader_charge_e": -0.8}], "trapped_electrons": {"of_the_highest_filled_level": "In with 3 O has 22% (and gains 0.72 e), Zn with 3 O has 11% (and gains 0.24 e)", "closest_of_those_metals": "In–Zn at 2.75 Å, against 3.18 in the perfect film"}, "from_the_chosen_site_Å": 0.03, "film's_change": {"furthest_move": "O by 3.63 Å", "move_over_0.5_Å": "2 O, 1 In and 1 Zn", "bonds_broken": "3 In–O and 1 Zn–O", "bonds_made": "4 In–O"}, "atoms_within_3.5_Å_xyz": "F 0.00 0.00 0.00; Zn -1.13 0.11 -1.66; In -0.53 1.67 1.32; Zn 1.36 1.49 -1.35; O -1.91 1.99 -0.29; O 1.27 2.52 0.28; O -2.05 0.32 2.00; O 2.33 -0.11 -1.73; O 2.65 -0.36 1.27; O -2.25 -1.97 -0.06; O -0.46 -1.52 -2.61; O -0.22 1.66 -2.57; In 1.93 -2.37 0.77; In -1.89 -1.88 2.11; O 0.87 1.31 3.03", "its_own_atoms'_wavenumbers_cm⁻¹": [332, 302, 195], "trapped_electrons'_Kohn–Sham_level_from_the_conduction_edge_eV": {"r²SCAN": -0.03, "HSE06": -0.53, "DD-PBE0": -1.16, "HISS": -0.97, "HSE06, relaxed": -0.65}, "formation_energy_eV": {"r²SCAN": 1.03, "HSE06": 0.97, "DD-PBE0": 0.68, "HISS": 0.96, "HSE06, relaxed": 0.92}, "of_which_the_images'_correction_in_r²SCAN_eV": 0.08, "to_add_for_a_free_energy_eV": {"against": "1 bar of F₂ and 0.2 bar of O₂", "100 °C": -0.07}}], "between_the_charges'_forms_in_r²SCAN_Å": {"+1 and −1": 0.2}, "levels_from_the_conduction_edge_eV": {"(+1/−1)": {"r²SCAN": 1.43, "HSE06": 1.28, "DD-PBE0": 0.99, "HISS": 1.09, "HSE06, relaxed": 1.24}}, "stablest_of_these_charges_at_the_conduction_edge,_before_any_hop": {"r²SCAN": "+1", "HSE06": "+1", "DD-PBE0": "+1", "HISS": "+1", "HSE06, relaxed": "+1"}, "those_methods_agree_on_it": true, "formation_energy_of_this_site's_bare_vacancy,_before_any_settling_elsewhere,_by_charge_eV": {"+2": {"r²SCAN": 2.25, "HSE06": 2.45, "DD-PBE0": 3.06, "HISS": 3.69, "HSE06, relaxed": 2.55}, "0": {"r²SCAN": 3.46, "HSE06": 3.22, "DD-PBE0": 3.25, "HISS": 3.76, "HSE06, relaxed": 3.22}}, "energy_of_filling_it_from_½F₂,_with_electrons_at_the_conduction_edge_eV": {"from charge 0 to +1": {"r²SCAN": -5.29, "HSE06": -4.82, "DD-PBE0": -4.55, "HISS": -4.97, "HSE06, relaxed": -4.77}, "from charge +2 to +1": {"r²SCAN": -4.08, "HSE06": -4.05, "DD-PBE0": -4.36, "HISS": -4.9, "HSE06, relaxed": -4.1}}, "if_it_parts_into_that_vacancy_and_a_distant_ion": {"added_ions_compared_in_this_cell": 2, "formation_energy_of_the_lowest_at_−1_eV": {"r²SCAN": -3.37, "HSE06": -3.35, "DD-PBE0": -3.66, "HISS": -3.99, "HSE06, relaxed": -3.44}, "its_sum_with_the_neutral_vacancy's_eV": {"r²SCAN": 0.09, "HSE06": -0.13, "DD-PBE0": -0.41, "HISS": -0.23, "HSE06, relaxed": -0.22}, "that_sum_over_the_searched_form_at_−1_eV": {"r²SCAN": -0.94, "HSE06": -1.1, "DD-PBE0": -1.1, "HISS": -1.19, "HSE06, relaxed": -1.14}, "level_(+1/−1)_with_that_sum,_from_the_conduction_edge_eV": {"r²SCAN": 0.96, "HSE06": 0.73, "DD-PBE0": 0.44, "HISS": 0.49, "HSE06, relaxed": 0.66}}, "notes": ["At charge −1, in r²SCAN, the highest filled level lies over the conduction edge or within 0.3 eV of it, so in a larger cell the band may take its electrons.", "At charge −1, the film doesn't go back once the defect is undone, but in r²SCAN stays 0.96 eV over where it began.", "In r²SCAN, HSE06, DD-PBE0, HISS and relaxed HSE06 it's a shallow donor here, unless the ion can leave its site behind, and this form at −1 is at most metastable."], "note_on_the_runs": "A run of rough relaxations has up to four, with the time of all and the steps of the longest.", "run_times": ["rough r²SCAN relaxations of a search, in our DFT code, 29 runs (162 atoms): 151 to 2,659 s each on 4 vCPUs (AMD EPYC, Intel Xeon).", "relaxations with a learned potential, and not DFT (162 atoms): 7 s on one shared H100.", "r²SCAN relaxation and single point, in our DFT code, 3 runs (162 atoms): 166 to 278 s each on 8 vCPUs (AMD EPYC, Intel Xeon).", "single points in HSE06, DD-PBE0, HISS, with the search for lower states, in our DFT code, 2 runs (162 atoms): 40 to 52 s each on one H100.", "HSE06 relaxation and single point, in our DFT code, 2 runs (162 atoms): 22 to 23 s each on one H100.", "r²SCAN force constants by finite differences, in our DFT code, 3 runs (162 atoms): 152 to 519 s each on 8 vCPUs (AMD EPYC, Intel Xeon).", "the molecule F₂ in each method, with its modes, in our DFT code (2 atoms): 193 s on 8 vCPUs (Intel Xeon).", "the molecule O₂ in each method, in our DFT code (2 atoms): 44 s on one H200.", "rough r²SCAN relaxations of a search, in our DFT code (162 atoms): 44 s on 8 vCPUs (AMD EPYC).", "r²SCAN relaxation and single point, in our DFT code (162 atoms): 14 s on one H200.", "single points in HSE06, DD-PBE0, HISS, with the search for lower states, in our DFT code (162 atoms): 38 s on one H200.", "HSE06 relaxation and single point, in our DFT code (162 atoms): 26 s on one H200.", "single points in r²SCAN, HSE06, DD-PBE0, HISS, with the search for lower states, in our DFT code (162 atoms): 119 s on one H200.", "single points in HSE06, with the search for lower states, in our DFT code (162 atoms): 34 s on one H200."]}